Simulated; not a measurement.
{"formula": "CaGa2MoO6", "space_group": "C2/c", "property": "phonon spectrum", "method": {"name": "harmonic phonons by finite displacements in r²SCAN+U", "program": "Our DFT code for the forces and phonopy 4.13 for the interpolation, with our own scripts for the force constants and sums", "known_error": "In our tests of r²SCAN, 11 of 136 crystals with a measured structure had an imaginary mode, and in 7 crystals whose lowest mode was at 20i to 73i cm⁻¹, VASP's lay within 9 cm⁻¹ of it."}, "notes": ["The force constants are from frozen waves at 6 distinct wavevectors, on a superlattice that is at least 10 Å across.", "The LO–TO splitting is from Born charges and ε∞ found by perturbation theory in our DFT code with PBEsol+U, on the crystal as relaxed in PBEsol+U, with a U of 4.38 eV on Mo, so the longitudinal modes and the highest frequency are less sure than the rest.", "The optical frequencies at Γ are without the shift of the longitudinal modes.", "The zone's boundary is listed only where a wave doubles the cell.", "The dispersion's lines are in the reciprocal axes of the conventional cell, and run from Γ up to the wave that doubles the primitive cell. A point with * is interpolated, which is least sure for the lowest branches, and can make a real mode imaginary. At ζ = 0 the longitudinal modes have their shift for that direction.", "A negative frequency is an imaginary one.", "Wavevectors q are in the reciprocal axes of the conventional cell.", "The remaining notes are on the crystal's structure and ground state.", "The gap in r²SCAN+U may be too narrow, but a U on Mo or W can also open a gap in a crystal that is really a metal.", "r²SCAN+U can choose the wrong magnetic order, or give one to a crystal that really has none."], "caution": "Some of these results are doubtful; see the notes after them.", "structure": {"cell": {"a": 9.644, "b": 9.565, "c": 5.421, "beta": 98.72}, "sites": [["Ca", "4e", 0, 0.0893, 0.25], ["Ga", "8f", 0.187, 0.4089, 0.2988], ["Mo", "4e", 0, 0.7227, 0.25], ["O", "8f", 0.1054, 0.2729, 0.0902], ["O", "8f", 0.1214, 0.1125, 0.646], ["O", "8f", 0.139, 0.4242, 0.6224]], "relaxed_in": "r²SCAN+U (U = 2.7 eV on Mo)", "starting_structure": "a calculated one from the Alexandria database"}, "values": {"has_imaginary_modes": true, "most_imaginary_frequency_cm-1": -53, "most_imaginary_at": "q = (1, 0, 0)", "highest_frequency_cm-1": 802, "optical_frequencies_at_gamma_cm-1": [68, 110, 112, 120, 130, 143, 151, 162, 172, 180, 191, 201, 216, 218, 227, 247, 254, 255, 260, 268, 273, 295, 297, 305, 307, 315, 326, 338, 341, 352, 364, 365, 382, 386, 386, 423, 423, 459, 464, 490, 498, 500, 512, 561, 580, 588, 600, 603, 611, 617, 637, 662, 703, 706, 718, 769, 770], "highest_longitudinal_frequency_at_gamma_cm-1": 793, "frequencies_at_zone_boundary_cm-1": {"q = (1, 0, 0)": [-53, 58, 81, 90, 106, 118, 130, 149, 149, 176, 183, 185, 187, 190, 190, 203, 214, 223, 223, 227, 246, 260, 265, 280, 288, 293, 303, 304, 325, 326, 337, 340, 352, 354, 366, 371, 381, 396, 429, 435, 450, 457, 496, 501, 501, 544, 553, 585, 596, 603, 614, 617, 635, 659, 675, 703, 734, 737, 766, 785], "q = (1/2, 1/2, 0)": [62, 70, 78, 86, 87, 119, 126, 132, 148, 156, 166, 178, 182, 201, 206, 213, 215, 231, 236, 239, 249, 254, 267, 280, 281, 292, 294, 314, 316, 336, 341, 345, 351, 357, 368, 378, 393, 398, 428, 430, 459, 465, 487, 502, 506, 546, 552, 585, 598, 601, 603, 612, 648, 649, 701, 705, 724, 728, 768, 780], "q = (1/2, 1/2, 1/2)": [85, 89, 101, 120, 134, 136, 145, 145, 161, 163, 164, 167, 176, 195, 208, 208, 214, 222, 227, 236, 241, 243, 245, 272, 284, 286, 295, 305, 316, 329, 338, 339, 343, 352, 369, 390, 405, 414, 428, 456, 467, 470, 504, 510, 524, 524, 564, 574, 597, 604, 609, 618, 631, 642, 659, 703, 722, 738, 779, 791], "q = (0, 0, 1/2)": [86, 86, 103, 103, 116, 116, 136, 136, 157, 157, 170, 170, 182, 182, 206, 206, 212, 212, 234, 234, 241, 241, 271, 271, 291, 291, 299, 299, 319, 319, 342, 342, 355, 355, 378, 378, 412, 412, 449, 449, 470, 470, 503, 503, 527, 527, 564, 564, 595, 595, 612, 612, 646, 646, 673, 673, 735, 735, 788, 788], "q = (1, 0, 1/2)": [107, 107, 121, 121, 130, 130, 145, 145, 161, 161, 164, 164, 182, 182, 194, 194, 214, 214, 243, 243, 256, 256, 269, 269, 277, 277, 295, 295, 322, 322, 331, 331, 344, 344, 376, 376, 404, 404, 433, 433, 463, 463, 512, 512, 540, 540, 559, 559, 597, 597, 608, 608, 647, 647, 680, 680, 733, 733, 784, 784]}, "dispersion_cm-1": {"(ζ, 0, 0)": {"ζ = 0": [0, 0, 0, 68, 110, 113, 130, 143, 145, 151, 162, 172, 180, 193, 201, 218, 227, 242, 247, 254, 260, 264, 268, 273, 295, 302, 305, 307, 322, 326, 338, 341, 353, 364, 365, 382, 386, 387, 423, 423, 461, 464, 490, 498, 512, 531, 561, 580, 588, 599, 603, 617, 637, 662, 703, 706, 717, 747, 769, 770], "ζ = 1/2*": [17, 53, 86, 99, 103, 116, 124, 127, 147, 156, 165, 177, 179, 191, 198, 221, 231, 236, 240, 241, 245, 261, 269, 279, 288, 291, 304, 309, 317, 324, 339, 345, 347, 354, 367, 384, 388, 390, 420, 426, 456, 465, 492, 499, 506, 539, 558, 583, 594, 602, 607, 615, 649, 650, 692, 705, 724, 743, 768, 778], "ζ = 1": [-53, 58, 81, 90, 106, 118, 130, 149, 149, 176, 183, 185, 187, 190, 190, 203, 214, 223, 223, 227, 246, 260, 265, 280, 288, 293, 303, 304, 325, 326, 337, 340, 352, 354, 366, 371, 381, 396, 429, 435, 450, 457, 496, 501, 501, 544, 553, 585, 596, 603, 614, 617, 635, 659, 675, 703, 734, 737, 766, 785]}, "(0, ζ, 0)": {"ζ = 0": [0, 0, 0, 68, 110, 112, 120, 130, 143, 151, 162, 172, 180, 191, 201, 216, 218, 228, 248, 254, 255, 260, 268, 273, 297, 297, 305, 307, 315, 326, 338, 341, 353, 365, 382, 386, 386, 397, 423, 455, 459, 464, 490, 500, 512, 549, 561, 588, 596, 599, 603, 611, 637, 662, 679, 706, 709, 718, 769, 778], "ζ = 1/2*": [-16, 52, 68, 89, 102, 116, 130, 136, 141, 154, 168, 182, 184, 199, 203, 207, 210, 229, 231, 239, 243, 266, 267, 276, 290, 292, 300, 313, 314, 332, 335, 347, 353, 358, 372, 372, 389, 402, 432, 443, 457, 459, 494, 497, 506, 546, 558, 591, 593, 602, 608, 613, 636, 660, 677, 704, 723, 729, 767, 783], "ζ = 1": [-53, 58, 81, 90, 106, 118, 130, 149, 149, 176, 183, 185, 187, 190, 190, 203, 214, 223, 223, 227, 246, 260, 265, 280, 288, 293, 303, 304, 325, 326, 337, 340, 352, 354, 366, 371, 381, 396, 429, 435, 450, 457, 496, 501, 501, 544, 553, 585, 596, 603, 614, 617, 635, 659, 675, 703, 734, 737, 766, 785]}, "(0, 0, ζ)": {"ζ = 0": [0, 0, 0, 68, 110, 113, 125, 130, 143, 151, 162, 172, 180, 192, 201, 216, 218, 227, 247, 254, 258, 260, 268, 273, 295, 297, 305, 307, 324, 326, 341, 341, 353, 364, 365, 382, 386, 414, 423, 423, 464, 481, 490, 498, 512, 537, 561, 580, 588, 600, 603, 617, 637, 662, 677, 703, 706, 769, 770, 784], "ζ = 1/4*": [52, 60, 80, 100, 116, 117, 120, 146, 147, 148, 153, 174, 183, 185, 204, 208, 215, 230, 231, 239, 244, 256, 269, 274, 287, 294, 304, 308, 321, 331, 345, 345, 350, 363, 367, 370, 393, 421, 434, 437, 469, 477, 496, 500, 517, 539, 554, 575, 592, 596, 610, 614, 641, 655, 675, 685, 715, 755, 779, 791], "ζ = 1/2": [86, 86, 103, 103, 116, 116, 136, 136, 157, 157, 170, 170, 182, 182, 206, 206, 212, 212, 234, 234, 241, 241, 271, 271, 291, 291, 299, 299, 319, 319, 342, 342, 355, 355, 378, 378, 412, 412, 449, 449, 470, 470, 503, 503, 527, 527, 564, 564, 595, 595, 612, 612, 646, 646, 673, 673, 735, 735, 788, 788]}}, "density_of_states": {"bin_width_cm-1": 50, "percent_of_modes": [1, 5, 9, 10, 11, 9, 11, 7, 5, 5, 6, 6, 7, 3, 4, 3, 0], "percent_imaginary": 0.1}, "mean_frequency_cm-1": null, "zero_point_energy_meV_per_atom": null, "vibrational_entropy_J_per_K_mol_atoms": null, "isochoric_heat_capacity_J_per_K_mol_atoms": null}, "ground_state": {"method": "r²SCAN+U", "program": "our DFT code", "energy_above_hull_meV_per_atom": 57, "magnetic_order": "antiferromagnetic"}, "notes_on_the_results": {"notes": ["There are imaginary modes at 1 of the 6 wavevectors that were calculated. The lowest calculated mode is 53i cm⁻¹ at the zone-boundary point q = (1, 0, 0). It has 56% of its kinetic energy on O, 20% on Ca and 16% on Ga. O moves furthest. So the crystal would distort at 0 K, unless zero-point motion prevents it. Heat can make such a structure stable, which harmonic phonons can't show.", "The sums over the modes don't count as values, since they need every mode to be real. With every imaginary mode taken as a real one of the same size, the sums over the zone give a mean frequency of 368 cm⁻¹, a zero-point energy of 68.4 meV per atom, and at 298 K an entropy of 18.6 and a heat capacity of 18.8 J/(K·mol of atoms).", "The forces are those of its calculated antiferromagnetic order at 0 K."]}, "run_times": {"this_property": ["Our DFT code, r²SCAN+U single point, 142 runs (spin-polarised): from 42 s (20 atoms, 96 k-points) to 4.5 min (40 atoms, 48 k-points) on 16 vCPUs (Intel Xeon), summing to 4.7 h.", "Our DFT code, PBEsol+U single point, 4 runs (20 atoms, spin-polarised): from 18 s (24 k-points, light settings) to 32 s (40 k-points) on 4 vCPUs (Intel Xeon), summing to 99 s.", "Our DFT code, PBEsol+U single point (20 atoms, 160 k-points, spin-polarised): 38 s on 16 vCPUs (Intel Xeon).", "Our DFT code, PBEsol+U search for the lowest filling of the orbitals, 2 runs (20 atoms, 12 k-points, spin-polarised, light settings): 16 to 89 s each on 4 vCPUs (Intel Xeon).", "Our DFT code, PBEsol+U relaxation (20 atoms, 40 k-points, spin-polarised, 6 steps): 16 s on 16 vCPUs (Intel Xeon).", "Our DFT code, PBEsol+U single point with band energies, 2 runs (20 atoms, 160 k-points, spin-polarised): 33 s (bands at 10 k-points) and 40 s (bands at 83 k-points) on 16 vCPUs (Intel Xeon).", "Our DFT code, PBEsol+U DFPT permittivity and Born charges with their ground state (20 atoms, 64 k-points, further k-points of its own for the field's response, spin-polarised): 2.5 min on 16 vCPUs (Intel Xeon).", "phonopy, phonon spectrum and thermal properties from given force constants (20 atoms): 16 s on 4 vCPUs (Intel Xeon).", "phonopy, phonon density of states from given force constants (20 atoms): 6 s on 4 vCPUs (Intel Xeon).", "phonopy, phonon dispersion from given force constants (20 atoms): 2 s on 4 vCPUs (Intel Xeon).", "Together these used 76 vCPU-hours."]}}